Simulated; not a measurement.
{"formula": "K3Mg2F7", "space_group": "I4/mmm", "property": "relaxed structure and formation energy", "method": {"name": "r²SCAN", "program": "dft", "known_error": "On oxides and halides in our tests, it missed measured formation enthalpies by 0.07 eV per atom and volumes by 1% on average. Its competing phases and elements may have used any of our builds. Put on one zero, their energies agreed within 0.13 meV per atom in nine of ten, but about one magnetic run in fifty ended in another state."}, "notes": ["A learned potential took the relaxation's first steps, and DFT finished it. No distortion of lower symmetry was looked for, except any that an order of spins or orbitals brings, so the crystal may be unstable against one.", "The hull is built from a list of measured and predicted phases of these elements, in the same method. Most of those were relaxed by a learned potential and then loosely by DFT, which in a few left the potential's cell as it was.", "A label such as K1 counts that element's sites, in the structure's order.", "The formation energy is relative to bcc K, hcp Mg and F₂ molecules.", "Our list of phases has no other structure of this formula, so none was compared.", "The gap of a halide in r²SCAN is typically 25 to 35% too narrow, by our tests."], "values": {"formation_energy_eV_per_atom": -3.473, "energy_above_hull_meV_per_atom": 0, "cohesive_energy_eV_per_atom": 4.48, "band_gap_eV": 7.68, "gap_is_direct": false, "least_direct_gap_eV": 7.88, "density_g_per_cm3": 2.99, "volume_Å3_per_atom": 13.84, "magnetic_order": "none", "dimensions_of_bonding": 3, "is_polar": false, "nearest_neighbours_Å": {"Mg–F": 1.99, "K–F": 2.62}, "neighbours": {"K1": "12 F at 2.81 Å [KF₁₂ cuboctahedron]", "K2": "9 F (1 at 2.62, 4 at 2.77 and 4 at 2.81 Å)", "Mg": "6 F (5 at 1.99 and 1 at 2.00 Å) [MgF₆ octahedron]", "F1": "2 Mg at 2.00 Å (180° apart) and 4 K at 2.81 Å", "F2": "1 Mg at 1.99 Å and 5 K (1 at 2.62 and 4 at 2.81 Å)", "F3": "2 Mg at 1.99 Å (179° apart) and 4 K (2 at 2.77 and 2 at 2.81 Å)"}, "shortest_distances_of_other_pairs_Å": {"K–Mg": 3.4, "K–K": 3.89, "Mg–Mg": 3.97}, "lowest_mixture_of_other_formulas": [{"formula": "K4Mg3F10", "space_group": "I4/mmm", "share_of_atoms": 0.708, "formation_energy_eV_per_atom": -3.503, "structure_is_from": "Alexandria"}, {"formula": "K2MgF4", "space_group": "I4/mmm", "share_of_atoms": 0.292, "formation_energy_eV_per_atom": -3.397, "structure_is_from": "the Materials Project"}], "energy_above_that_mixture_meV_per_atom": 0}, "structure": {"cell": {"a": 3.971, "c": 21.065}, "sites": [["K", "2a", 0, 0, 0], ["K", "4e", 0, 0, 0.186], ["Mg", "4e", 0, 0, 0.4049], ["F", "2b", 0, 0, 0.5], ["F", "4e", 0, 0, 0.3105], ["F", "8g", 0, 0.5, 0.0943]], "relaxed_in": "r²SCAN", "before_relaxation": {"source": "a calculated one, made by putting other elements into a structure from the Materials Project or the Crystallography Open Database and relaxing it with the learned potential PET-OMat", "space_group": "I4/mmm", "cell": {"a": 4.045, "c": 21.447}, "sites": [["K", "2a", 0, 0, 0], ["K", "4e", 0, 0, 0.1862], ["Mg", "4e", 0, 0, 0.4049], ["F", "2b", 0, 0, 0.5], ["F", "4e", 0, 0, 0.3108], ["F", "8g", 0, 0.5, 0.0944]]}}, "notes_on_the_results": {"notes": ["Through its 6 F, Mg shares corners with 5 Mg (Mg–F–Mg 179 to 180°). That count leaves out K.", "The relaxed crystal is itself among the listed phases, one built by analogy with a form of K₃Zn₂F₇.", "No moments survive from a start with parallel spins.", "The band gap is indirect, from the zone-boundary point k = (0.5, 0.5, 0) to Γ. The least direct gap lies at Γ. Here k is in the reciprocal axes of the conventional cell."]}, "run_times": {"relaxation_and_ground_state": ["r²SCAN single point, 2 runs (12 atoms): 5 s (64 k-points, spin-polarised) and 9 s (256 k-points) on 4 vCPUs.", "r²SCAN relaxation (12 atoms, 64 k-points, 4 steps): 7 s on 4 vCPUs (Intel Xeon 6975P-C).", "r²SCAN single point with band energies, 2 runs (12 atoms, 64 k-points): 6 s (bands at 56 k-points) and 6 s (bands at 17 k-points) on 4 vCPUs.", "Together these used 2.2 vCPU-minutes."]}}